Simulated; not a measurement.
{"series": "β-Hydride elimination from OiPr in Ta(OiPr)Z4, in the gas", "what_changes": "the ligand Z, which stays", "about": "These values are gathered from the members' own records, and the series may have further members that aren't given here. A pair of members is compared in the methods that have both. The methods disagree on it if two put it in opposite orders, each by more than any stated margin, and it's otherwise too close to tell if one is within that margin. Signs are counted likewise. A percentage is null where the mean size is within the margin. Agreement between methods doesn't show that they're right.", "quantities": [{"quantity": "the reaction's enthalpy at 298 K, in kJ/mol", "methods_and_checks": ["Single points, in Gaussian bases, on PBE0-D3(BJ) structures, with shared vibrational and spin–orbit terms. CCSD(T) is in a triple-zeta basis, with MP2's correction to quadruple zeta. A member may never have been made. The check that follows covers only the members that are marked as within it. On 16 measured enthalpies of reductive elimination (of H2, CH4, SiH4 or a halogen, mostly from groups 13 and 14), ωB97M-V is off by a mean of 11 kJ/mol (3.7%), and passes the marks that were set beforehand."], "members": [{"member": "TaF4(OiPr) (Z = F)", "ωB97M-V": 213.5, "PBE0-D3(BJ)": 218.4, "r²SCAN-D4": 218.7, "ωB97M(2)": 220.1, "CCSD(T)": 226.7}, {"member": "TaCl4(OiPr) (Z = Cl)", "note": "In PBE0-D3(BJ), the saddle keeps 1 stray imaginary mode, of up to 50i cm⁻¹, which pushing the atoms that way didn't remove.", "ωB97M-V": 205.9, "PBE0-D3(BJ)": 209.2, "r²SCAN-D4": 210.1, "ωB97M(2)": 214.5, "CCSD(T)": 218.2}], "agreement": {"margin": 4.0, "all methods": {"on_each_member's_sign": {"agree": 2, "disagree": 0}, "on_each_pair's_order": {"agree": 1, "disagree": 0}}, "PBE0-D3(BJ) against ωB97M-V": {"on_each_member's_sign": {"agree": 2, "disagree": 0}, "on_each_pair's_order": {"agree": 1, "disagree": 0}, "mean_difference": 4.1, "mean_absolute_difference_as_percent_of_the_mean_size": 2.0, "mean_absolute_difference_in_changes_between_members_as_percent_of_their_mean_size": 21.1}, "r²SCAN-D4 against ωB97M-V": {"on_each_member's_sign": {"agree": 2, "disagree": 0}, "on_each_pair's_order": {"agree": 1, "disagree": 0}, "mean_difference": 4.7, "mean_absolute_difference_as_percent_of_the_mean_size": 2.2, "mean_absolute_difference_in_changes_between_members_as_percent_of_their_mean_size": 13.2}, "ωB97M(2) against ωB97M-V": {"on_each_member's_sign": {"agree": 2, "disagree": 0}, "on_each_pair's_order": {"agree": 1, "disagree": 0}, "mean_difference": 7.6, "mean_absolute_difference_as_percent_of_the_mean_size": 3.6, "mean_absolute_difference_in_changes_between_members_as_percent_of_their_mean_size": 26.3}, "CCSD(T) against ωB97M-V": {"on_each_member's_sign": {"agree": 2, "disagree": 0}, "on_each_pair's_order": {"agree": 1, "disagree": 0}, "mean_difference": 12.7, "mean_absolute_difference_as_percent_of_the_mean_size": 6.1, "mean_absolute_difference_in_changes_between_members_as_percent_of_their_mean_size": 11.8}}}, {"quantity": "the saddle point's enthalpy over the separate reactants at 298 K, in kJ/mol", "methods_and_checks": ["Single points, in Gaussian bases, on PBE0-D3(BJ) structures, with shared vibrational and spin–orbit terms. CCSD(T) is in a triple-zeta basis, with MP2's correction to quadruple zeta. A member may never have been made. The check that follows covers only the members that are marked as within it. A check on 9 measured activation energies (of β-hydride elimination from alkyls of B, Al and Ga, and of the decay of SiH4, Si2H6 and GeH4) missed its marks, as only 5 gave a saddle in PBE0. With ωB97M-V added for such saddles, 9 of the same cases give one, and ωB97M-V is off by a mean of 10 kJ/mol (6.3%), and most on Si2H6, whose saddle lies under its products. Its changes between like molecules are 83% off, and too few are clear for a verdict."], "members": [{"member": "TaF4(OiPr) (Z = F)", "note": "PBE0-D3(BJ) gave no saddle here that could be followed down to both sides, so for this barrier the structures and vibrations of the saddle and the reactants are ωB97M-V's. In enthalpy the saddle lies below the separate products, so parting those takes more than this barrier.", "ωB97M-V": 155.8, "PBE0-D3(BJ)": 164.2, "r²SCAN-D4": 155.4, "ωB97M(2)": 161.0, "CCSD(T)": 169.4}, {"member": "TaCl4(OiPr) (Z = Cl)", "note": "In enthalpy the saddle lies below the separate products, so parting those takes more than this barrier. In PBE0-D3(BJ), the saddle keeps 1 stray imaginary mode, of up to 50i cm⁻¹, which pushing the atoms that way didn't remove.", "ωB97M-V": 157.0, "PBE0-D3(BJ)": 164.1, "r²SCAN-D4": 159.7, "ωB97M(2)": 163.4, "CCSD(T)": 170.5}], "agreement": {"margin": 4.0, "all methods": {"on_each_member's_sign": {"agree": 2, "disagree": 0}, "on_each_pair's_order": {"agree": 0, "disagree": 0, "too_close_to_tell": 1}}, "PBE0-D3(BJ) against ωB97M-V": {"on_each_member's_sign": {"agree": 2, "disagree": 0}, "on_each_pair's_order": {"agree": 0, "disagree": 0, "too_close_to_tell": 1}, "mean_difference": 7.75, "mean_absolute_difference_as_percent_of_the_mean_size": 5.0, "mean_absolute_difference_in_changes_between_members_as_percent_of_their_mean_size": null}, "r²SCAN-D4 against ωB97M-V": {"on_each_member's_sign": {"agree": 2, "disagree": 0}, "on_each_pair's_order": {"agree": 0, "disagree": 0, "too_close_to_tell": 1}, "mean_difference": 1.15, "mean_absolute_difference_as_percent_of_the_mean_size": 1.0, "mean_absolute_difference_in_changes_between_members_as_percent_of_their_mean_size": null}, "ωB97M(2) against ωB97M-V": {"on_each_member's_sign": {"agree": 2, "disagree": 0}, "on_each_pair's_order": {"agree": 0, "disagree": 0, "too_close_to_tell": 1}, "mean_difference": 5.8, "mean_absolute_difference_as_percent_of_the_mean_size": 3.7, "mean_absolute_difference_in_changes_between_members_as_percent_of_their_mean_size": null}, "CCSD(T) against ωB97M-V": {"on_each_member's_sign": {"agree": 2, "disagree": 0}, "on_each_pair's_order": {"agree": 0, "disagree": 0, "too_close_to_tell": 1}, "mean_difference": 13.5, "mean_absolute_difference_as_percent_of_the_mean_size": 8.7, "mean_absolute_difference_in_changes_between_members_as_percent_of_their_mean_size": null}}}]}